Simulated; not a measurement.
{"formula": "HfTiN", "space_group": "Pmn2_1", "property": "band gap", "method": {"name": "HSE06, without phonons or spin–orbit coupling", "program": "dft", "known_error": "In our tests HSE06 closed several narrow gaps, of up to 0.3 eV, and an optical one of 0.75 eV. A zero can also be false where the real crystal has a lower symmetry."}, "notes": ["The calculation keeps the crystal's symmetry, so it could miss a gap that needs orbitals or charges to order, or atoms to pair."], "values": {"band_gap_eV": 0.0}, "structure": {"cell": {"a": 3.136, "b": 5.213, "c": 5.074}, "sites": [["Hf", "2a", 0, 0.0635, 0], ["Ti", "2a", 0, 0.4346, 0.4419], ["N", "2a", 0, 0.7293, 0.7275]], "relaxed_in": "r²SCAN", "starting_structure": "a calculated one from the Open Quantum Materials Database"}, "ground_state": {"method": "r²SCAN", "program": "dft", "energy_above_hull_meV_per_atom": 50, "band_gap_eV": 0.0, "band_gap_with_spin_orbit_eV": 0.0, "magnetic_order": "none"}, "notes_on_the_results": {"notes": ["The remaining notes are on the crystal's structure and ground state.", "Another structure of this formula, one from OQMD in space group Cmmm, lies 30 meV per atom below the crystal."]}, "run_times": {"this_property": ["HSE06 single point with band energies (6 atoms, 250 k-points, bands at 9 k-points): 2.5 min on 16 vCPUs (AMD EPYC).", "HSE06 single point (6 atoms, 250 k-points): 48 s on 16 vCPUs (AMD EPYC).", "Together these used 53 vCPU-minutes."]}}